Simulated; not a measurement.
{"formula": "Nb6FeCo", "space_group": "Pm-3", "property": "magnetocrystalline anisotropy and orbital moments", "method": {"name": "r²SCAN with spin–orbit coupling, by second variation with a local stand-in for r²SCAN's exchange–correlation kernel in the spins' response", "program": "dft", "known_error": "We haven't tested its orbital moments against measurements."}, "notes": ["Orbital moments are means over a site's atoms, within atomic spheres, in second variation, and positive where parallel to the atom's spin.", "The finest k-mesh has 216 points, with 148 empty bands and a smearing of 0.1 eV.", "The remaining notes are on the crystal's structure and ground state.", "r²SCAN puts the magnetic metals Cr, Fe and Co too low in energy beside many of their compounds, so one that has been made can seem unstable, most of all where that element is among its competing phases.", "r²SCAN can give a metal moments that are too large, or that the real one lacks, and can choose the wrong order."], "structure": {"cell": {"a": 5.087}, "sites": [["Nb", "6f", 0.25, 0, 0.5], ["Co", "1a", 0, 0, 0], ["Fe", "1b", 0.5, 0.5, 0.5]], "relaxed_in": "r²SCAN", "starting_structure": "a guess, made by putting other elements into a structure that a learned potential had relaxed, and scaling its cell"}, "values": {"anisotropy_constant_MJ_per_m3": null, "orbital_moments_μB": {"spins along a": {"Co": 0.075, "Fe": 0.051}}}, "ground_state": {"method": "r²SCAN", "program": "dft", "energy_above_hull_meV_per_atom": 64, "magnetic_order": "antiferromagnetic"}, "notes_on_the_results": {"notes": ["In the calculated order, spins are opposed in half of the Co–Fe pairs at 4.41 Å and in all of the Co–Co pairs at 5.09 Å. The real crystal's pattern can be another.", "Spin–orbit coupling is added to the collinear state by second variation. In r²SCAN the spin moments within atomic spheres are Co ±1.36, Fe ±2.51 μB.", "The crystal and its order are cubic, so to second order in the coupling no direction is favoured. The fourth-order constant that is left isn't calculated. In a metal it is usually some hundredths of a MJ/m³, but can be much more where an atom has a large orbital moment."]}, "run_times": {"this_property": ["r²SCAN single point with force-theorem magnetic anisotropy (16 atoms, 6×6×6 k-mesh, spin-polarised): 58 s on 16 vCPUs (AMD EPYC)."]}}